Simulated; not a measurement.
{"formula": "Ba3Ga2Sn4", "space_group": "C2/m", "property": "Bader charges", "method": {"name": "r²SCAN, with Bader's analysis of the density", "program": "our DFT code", "known_error": "In our tests on over 100 crystals, our DFT code's and VASP's mean charges of an element differed by 0.01 e in the median, and by about 0.3 e at most, in perchlorates, where our DFT code's match a calculation with all the electrons."}, "notes": ["Sites are numbered by element in the order of the structure's list, and are given only where an element's atoms differ by 0.05 e or more.", "A Bader charge is not an oxidation state: in a salt it's usually smaller, and in an alloy it also counts how the atoms share the space.", "Our own script averages the atoms' charges, and gives any maximum of the density on a bond between two like atoms of a non-metal or metalloid to those atoms.", "Electrons between the atoms, as in an electride, count as an atom's unless the density has a maximum there.", "The values leave out spin–orbit coupling."], "structure": {"cell": {"a": 13.416, "b": 4.627, "c": 9.648, "beta": 92.91}, "sites": [["Ba", "2a", 0, 0, 0], ["Ba", "4i", 0.339, 0, 0.3378], ["Ga", "4i", 0.4233, 0, 0.7551], ["Sn", "4i", 0.0775, 0, 0.3982], ["Sn", "4i", 0.2584, 0, 0.9109]], "relaxed_in": "r²SCAN", "starting_structure": "a calculated one from the Alexandria database"}, "values": {"mean_charges_e": {"Ba": 1.22, "Ga": -0.47, "Sn": -0.68}, "charges_of_unlike_sites_e": {"Sn1": -0.72, "Sn2": -0.65}, "mean_basin_volumes_Å3": {"Ba": 30.3, "Ga": 28.0, "Sn": 38.0}}, "ground_state": {"method": "r²SCAN", "program": "our DFT code", "energy_above_hull_meV_per_atom": 14, "magnetic_order": "none"}, "run_times": {"this_property": ["Our DFT code, r²SCAN single point with Bader charges (9 atoms, 324 k-points): 13 s on 16 vCPUs (AMD EPYC)."]}}